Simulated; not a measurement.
{"formula": "RbMgPO4", "space_group": "Pnma", "property": "dielectric response", "method": {"name": "r²SCAN perturbation theory, at 0 K", "program": "dft", "known_error": "In our tests against measurements, in r²SCAN, electronic permittivities of main-group and closed-shell compounds were typically 4% too high (65 crystals)."}, "notes": ["The indices and the reflectance, at normal incidence, hold well below the gap and above the vibrations, and the polarisability is by Clausius and Mossotti's relation. A single permittivity is a mean over directions, and the single index and the reflectance follow from the mean electronic permittivity. The principal indices are listed lowest first, and the birefringence is their spread.", "Tensors have x along a and y in the plane of a and b, and a Born tensor is that of the atom at its site's listed position, with a row for each direction of the field. An element's sites are numbered in the structure's order.", "The listed frequencies are harmonic, at Γ and transverse, with each degenerate set given once, and a negative one is imaginary. Stability away from Γ wasn't calculated.", "The remaining notes are on the crystal's structure and ground state.", "A real form can lie above another if it is made at high pressure or temperature. DFT can also misrank two forms, as r²SCAN puts rutile above anatase, and hcp Co above bcc.", "The gap in r²SCAN is typically 20 to 30% too narrow, by our tests."], "caution": "The crystal's structure or ground state is in some doubt; see the notes after the results.", "values": {"static_permittivity": null, "electronic_permittivity": 2.24, "ionic_permittivity": null, "refractive_index": 1.5, "principal_refractive_indices": [1.496, 1.499, 1.5], "birefringence": 0.005, "reflectance_below_the_gap": 0.04, "electronic_polarisability_Å3_per_formula_unit": 8.07, "static_permittivity_tensor": null, "electronic_permittivity_tensor": [[2.25, 0, 0], [0, 2.25, 0], [0, 0, 2.24]], "born_charges_e": [{"site": "Rb", "mean": 1.22, "tensor": [[1.23, 0, 0.03], [0, 1.25, 0], [0.05, 0, 1.18]]}, {"site": "Mg", "mean": 2.0, "tensor": [[1.95, 0, 0.11], [0, 2.03, 0], [-0.08, 0, 2.03]]}, {"site": "P", "mean": 3.21, "tensor": [[3.31, 0, 0.12], [0, 3.15, 0], [0.03, 0, 3.17]]}, {"site": "O1", "mean": -1.6, "tensor": [[-2.56, 0, 0.2], [0, -1.13, 0], [0.19, 0, -1.12]]}, {"site": "O2", "mean": -1.62, "tensor": [[-1.35, 0, -0.62], [0, -1.2, 0], [-0.51, 0, -2.31]]}, {"site": "O3", "mean": -1.6, "tensor": [[-1.29, -0.13, -0.08], [-0.13, -2.05, -0.5], [-0.08, -0.51, -1.48]]}], "infrared_active_frequencies_cm-1": [-32, 53, 57, 66, 68, 94, 99, 136, 138, 143, 245, 340, 358, 378, 383, 398, 449, 460, 472, 581, 587, 594, 620, 634, 1019, 1028, 1029, 1073, 1097, 1156, 1156], "permittivity_that_each_adds": null, "other_optical_frequencies_cm-1": [-41, 11, 14, 38, 60, 60, 71, 72, 75, 75, 77, 89, 100, 105, 113, 113, 132, 168, 173, 185, 187, 270, 340, 346, 348, 352, 370, 372, 380, 434, 434, 458, 471, 472, 575, 583, 585, 587, 593, 670, 688, 1013, 1023, 1031, 1031, 1033, 1074, 1105, 1122, 1168], "highest_polar_longitudinal_frequency_cm-1": 1196}, "structure": {"cell": {"a": 8.652, "b": 5.536, "c": 9.628}, "sites": [["Rb", "4c", 0.0269, 0.25, 0.1825], ["Mg", "4c", 0.33, 0.25, 0.8971], ["P", "4c", 0.2232, 0.25, 0.56], ["O", "4c", 0.0487, 0.25, 0.5812], ["O", "4c", 0.3091, 0.25, 0.6992], ["O", "8d", 0.2262, 0.5247, -0.023]], "relaxed_in": "r²SCAN", "starting_structure": "a calculated one from the Materials Project"}, "ground_state": {"method": "r²SCAN", "program": "dft", "energy_above_hull_meV_per_atom": 13, "magnetic_order": "none"}, "notes_on_the_results": {"notes": ["The static permittivity is too unsure to count as a result. A vibration at Γ is imaginary, at 41i cm⁻¹, so in r²SCAN the crystal would distort, unless zero-point motion or heat holds it. The ions' response holds only at a minimum. Moving the atoms along the vibration at 41i cm⁻¹ would lower the space group to P2_1/c. From the electrons and the real vibrations alone, the static permittivity would be 5.13 along a, 8.86 along b and 7.84 along c, with a mean of 7.28.", "The lowest optical vibration's kinetic energy is 88% O and 11% Rb, and the highest one's 63% O and 37% P.", "By site, the lowest vibration's kinetic energy is 49% O3, 38% O2 and 11% Rb.", "The structure's symmetry forbids piezoelectricity.", "The remaining notes are on the crystal's structure and ground state.", "The crystal's relaxation moved far from the starting structure.", "The crystal lies 13 meV per atom above another structure of this formula, one from the Materials Project in space group Pna2_1."]}, "run_times": {"this_property": ["r²SCAN DFPT Γ-point phonons, permittivity and Born charges with their ground state (28 atoms, 24 k-points, further k-points of its own for the field's response): 48 s on 16 vCPUs (AMD EPYC)."]}}